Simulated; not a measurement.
{"formula": "ZnBeTe2", "space_group": "P3m1", "property": "band gap", "method": {"name": "HSE06, without phonons or spin–orbit coupling, but for the values that name the coupling", "program": "dft", "known_error": "In our tests on 150 semiconductors to which it gave 1 to 4 eV, HSE06 missed the measured gap by 0.3 eV on average, and was up to about 1 eV too narrow in ionic ones."}, "notes": ["HSE06's band edges were sought on its k-mesh, at points where the ground state's bands lie at or near their edges, and where its own levels pointed to a narrower gap. So a place that symmetry doesn't fix is usually taken from those bands, and is only rough.", "The change that spin–orbit coupling makes to the gap is from HSE06 made self-consistent with it.", "In our tests on 16 gaps under 4 eV, HSE06 with the coupling was 0.2 eV narrower than measured on average, and it can be 1 eV narrower in an ionic crystal.", "Coordinates of k are in the reciprocal axes of the conventional cell."], "structure": {"cell": {"a": 4.13, "c": 6.838}, "sites": [["Zn", "1a", 0, 0, 0], ["Be", "1b", "1/3", "2/3", 0.495], ["Te", "1a", 0, 0, 0.3829], ["Te", "1b", "1/3", "2/3", 0.8527]], "relaxed_in": "r²SCAN+rVV10", "starting_structure": "a calculated one from the Alexandria database"}, "values": {"band_gap_eV": 2.54, "gap_type": "indirect", "valence_top_at": "Γ", "conduction_bottom_at": "near k = (0.44, 0, 0.37)", "least_direct_gap_eV": 2.79, "least_direct_gap_at": "Γ", "band_gap_with_spin_orbit_eV": 2.21, "least_direct_gap_with_spin_orbit_eV": 2.47}, "ground_state": {"method": "r²SCAN+rVV10", "program": "dft", "energy_above_hull_meV_per_atom": 34, "band_gap_eV": 2.08, "band_gap_with_spin_orbit_eV": 1.79, "magnetic_order": "none"}, "run_times": {"this_property": ["HSE06 single point with band energies, 2 runs (4 atoms, bands at 1 k-point): 8 s (48 k-points) and 9 s (144 k-points) on 16 vCPUs (AMD EPYC).", "HSE06+SOC single point with band energies (4 atoms, 48 k-points, bands at 1 k-point): 24 s on 16 vCPUs (AMD EPYC).", "Together these used 11 vCPU-minutes."]}}